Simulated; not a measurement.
{"formula": "ThCd3", "space_group": "P6_3/mmc", "property": "orbital make-up of the electronic states", "method": {"name": "r²SCAN, with Löwdin's projections of the states", "program": "our DFT code", "known_error": "In our tests on 61 crystals, our DFT code and VASP agreed within 0.05 eV on a centre and 1 point on a share nine times in ten, but another choice of orbitals often changes a share by 10 to 60% of itself, and typically moves a centre by 0.1 eV, or by 0.3 for an early metal's d and 0.7 for a metal's p."}, "notes": ["Our DFT code projects the states on free atoms' orbitals, made orthogonal by Löwdin's method, and our own script averages over energy, so counts and shares are approximate.", "A shell's centre is the mean energy of the middle 80% of its filled states, over all its element's atoms, and its marks are the means around their 10% and 90% points. Its count includes its share of the bonds, so a formally empty shell has one too.", "In our tests against measurement (in arXiv:1505.05245 and arXiv:2007.11150), r²SCAN put the d states of Zn and Cd 1.6 to 3.2 eV too high.", "Energies are from the Fermi level, and states are counted down to −12 eV, or −17 for Th 6d and Cd 4d. A shell may have gaps between its marks, so its centre is a mean and needn't be a level. Weight in a distant band can pull a mark far out, and the centre too.", "Densities of states are of both spins, and are converged to about 5%, except beside narrow peaks and in dips. Those at the Fermi level are averaged over about 0.1 eV, so beside a steep edge they take in its tail.", "The rest of the states lies in shells that aren't named, such as most elements' outer s, or in no orbital, as between the atoms. Most metals' empty p shells aren't projected on, so their neighbours' counts and shares take in part of that weight.", "The d shell of Th is wide enough to take in part of the neighbours' states, so its weight in the filled states and at the Fermi level can be too high.", "The f shell of Th is empty in the free atom, so its count is mixed in from other states, and its weight in the filled states and at the Fermi level depends much on the projection.", "These states are calculated without spin–orbit coupling, which would split Th 5f and Th 6d."], "values": {"filled_shells": {"Th 6d": {"electrons_per_atom": 3.9, "centre_eV": -1.66, "lower_mark_eV": -5.1, "upper_mark_eV": -0.3}, "Th 5f": {"electrons_per_atom": 0.4, "centre_eV": -1.16, "lower_mark_eV": -5.8, "upper_mark_eV": -0.1}, "Cd 4d": {"electrons_per_atom": 9.9, "centre_eV": -9.03, "lower_mark_eV": -9.5, "upper_mark_eV": -8.6}}, "states_at_the_fermi_level_per_eV_per_atom": 0.46, "mean_states_per_eV_per_atom_in_ranges_from_the_fermi_level": {"−1.5 to 0 eV": 0.61, "−0.3 to 0 eV": 0.57, "0 to 0.3 eV": 0.49, "0 to 1.5 eV": 0.74}, "shares_at_the_fermi_level_percent": {"Th 6d": 48, "Th 5f": 17, "Cd 4d": 2, "the rest": 34}, "states_at_the_fermi_level_per_eV_per_atom_of_its_element": {"Th 6d": 0.87, "Th 5f": 0.31, "Cd 4d": 0.009}}, "structure": {"cell": {"a": 6.82, "c": 4.934}, "sites": [["Th", "2c", "1/3", "2/3", 0.25], ["Cd", "6h", 0.845, 0.69, 0.25]], "relaxed_in": "r²SCAN", "starting_structure": "a calculated one from the Materials Project"}, "ground_state": {"method": "r²SCAN", "program": "our DFT code", "energy_above_hull_meV_per_atom": 3, "magnetic_order": "none"}, "notes_on_the_results": {"notes": ["Within 1.5 eV of the Fermi level the density of states, per eV and atom and averaged over about 0.1 eV, is highest (1.62) at the upper end of that range. Within 1.5 eV of the Fermi level it is lowest (0.36) at −1.40 eV."]}, "run_times": {"this_property": ["Our DFT code, r²SCAN single point with density of states (8 atoms, 252 k-points, 1,573-point k-mesh for the density of states): 39 s on 4 vCPUs (AMD EPYC)."]}}